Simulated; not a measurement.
{"formula": "Zn4TeSe3", "space_group": "R3m", "property": "point defect", "of": {"defect": "F on Te's site"}, "method": {"name": "DD-RSH-CAM supercell at one k-point, with the atoms held where r²SCAN+rVV10 left them after a search in PBEsol, and corrected for its size", "program": "VASP 6.6.1, with our DFT code for the band gap and the permittivities, and pydefect 0.10.1 for the correction", "known_error": "Seventeen donors' levels were 0.19 eV from measured ones on average, but the six deeper than 0.1 eV were 0.4 off and the worst 1.7."}, "notes": ["Charges from +1 to −3 were calculated, in a supercell of 56 atoms whose images lie 10.8 Å apart. There, at one mean-value k-point, away from Γ, VASP relaxed 19 defect structures with PBEsol, and then, with r²SCAN+rVV10, the best at each charge that the defect held. A relaxation stops, often at its first step in the second functional, once it is predicted to gain under 4 meV more in the first or 8 meV in the second, and that gain is counted. One that runs out of steps may have up to 50 meV left. The size correction (after Kumagai and Oba) uses a static permittivity of 9.6 to 9.8 by axis.", "Only the nearest neighbours are listed, so longer bonds may be left out.", "The remaining notes are on the crystal's structure and ground state.", "Without spin–orbit coupling, a narrow gap in r²SCAN+rVV10 of a compound of Sb, Te, Hg or Tl can be too wide as well as too narrow.", "With spin–orbit coupling a gap in r²SCAN+rVV10 is usually too narrow, so it needn't be nearer the real one than the gap without."], "structure": {"cell": {"a": 4.07, "c": 39.843}, "sites": [["Zn", "3a", 0, 0, 0], ["Zn", "3a", 0, 0, 0.2418], ["Zn", "3a", 0, 0, 0.4943], ["Zn", "3a", 0, 0, 0.7469], ["Te", "3a", 0, 0, 0.3077], ["Se", "3a", 0, 0, 0.061], ["Se", "3a", 0, 0, 0.5557], ["Se", "3a", 0, 0, 0.8083]], "relaxed_in": "r²SCAN+rVV10", "starting_structure": "a calculated one from the Alexandria database"}, "values": {"host_band_gap_eV": 2.0, "stable_charges": [1, -1], "transition_levels": [{"charges": "+1/-1", "above_valence_band_eV": 1.37, "below_conduction_band_eV": 0.63}]}, "ground_state": {"method": "r²SCAN+rVV10", "program": "our DFT code", "energy_above_hull_meV_per_atom": 23, "magnetic_order": "none"}, "notes_on_the_results": {"notes": ["VASP then ran DD-RSH-CAM on three of the defect's structures and on the perfect cell, with the atoms held. Those are the states that were stable in r²SCAN or might become so, and the hybrid hasn't tested any other charge. The valence-band top is the perfect cell's highest level, moved by r²SCAN's step from its k-point to the true top, and the gap of 2.0 eV is DD-RSH-CAM's by our DFT code. These values leave out spin–orbit coupling, which narrows the ground state's gap by 0.27 eV. DD-RSH-CAM's share of exact exchange falls from 100% at short range to 15% at long range, which is the inverse of the crystal's electronic permittivity, and is half way between at 0.4 Å.", "As the Fermi level rises through the gap, the defect's charge goes from +1 to −1. (+1/−1) lies 1.37 eV above the valence-band top and 0.63 eV below the conduction-band bottom. It takes more than one electron at once (negative U), and there the charge 0 lies 0.53 eV higher.", "Counting from the valence-band top, the study from r²SCAN+rVV10's energies, in HSE06's gap of 1.5 eV, has (+1/−1) at 0.96 eV. That puts (+1/−1) 0.56 eV below HSE06's conduction-band bottom.", "At a charge of +1, it has 3 Zn at 2.13 Å, where Te had 4 Zn at 2.56 to 2.63 Å (of which 1 Zn is now 3.90 Å away), and lies 0.7 Å off the site. At a charge of −1, it has 2 Zn at 1.92 to 2.07 Å, where Te had 4 Zn at 2.56 to 2.63 Å (of which 2 Zn are now 2.84 to 2.87 Å away), and lies 1.2 Å off the site, and 3 Zn atoms have moved 0.8 to 0.9 Å towards the defect's site."]}, "run_times": {"this_property": ["Our DFT code, r²SCAN DFPT permittivity and Born charges with their ground state (8 atoms, 128 k-points, 432-point k-mesh for the density and further k-points of its own for the field's response): 2.4 min on 4 vCPUs (AMD EPYC).", "Our DFT code, RPA@r²SCAN dielectric matrix at one q-point with its ground state (8 atoms, 4 k-points, 795 empty bands, 150 eV screening cutoff): 13 s on 16 vCPUs (AMD EPYC).", "Our DFT code, DD-RSH-CAM single point (8 atoms, 100 k-points): 63 s on 16 vCPUs (AMD EPYC).", "Our DFT code, r²SCAN single point, 2 runs (8 atoms): 8 s (64 k-points) and 9 s (256 k-points) on 4 vCPUs.", "Our DFT code, r²SCAN single point with band energies, 3 runs (8 atoms): from 7 s (64 k-points, bands at 3 k-points) to 22 s (64 k-points, bands at 48 k-points) on 4 vCPUs, summing to 36 s.", "Our DFT code, HSE06 single point (8 atoms, 100 k-points): 50 s on 16 vCPUs (AMD EPYC).", "Our DFT code, r²SCAN DFPT Γ-point phonons, permittivity and Born charges with their ground state (8 atoms, 128 k-points, 432-point k-mesh for the density and further k-points of its own for the field's response): 63 s on 16 vCPUs (AMD EPYC).", "pydefect, finite-size charge corrections, 25 runs: 2 to 4 s each on 4 vCPUs, summing to 68 s.", "Its runs, timed or not, include those on the perfect crystal, and the semilocal search for the defect's structures."]}}